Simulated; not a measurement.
{"formula": "Cs2AgZn(SCN)5", "space_group": "Pmn2_1", "property": "orbital make-up of the electronic states", "method": {"name": "r²SCAN, with Löwdin's projections of the states", "program": "our DFT code", "known_error": "In our tests on 61 crystals, our DFT code and VASP agreed within 0.05 eV on a centre and 1 point on a share nine times in ten, but another choice of orbitals often changes a share by 10 to 60% of itself, and typically moves a centre by 0.1 eV, or by 0.3 for an early metal's d and 0.7 for a metal's p."}, "notes": ["Our DFT code projects the states on free atoms' orbitals, made orthogonal by Löwdin's method, and our own script averages over energy, so counts and shares are approximate.", "A shell's centre is the mean energy of the middle 80% of its filled states, over all its element's atoms, and its marks are the means around their 10% and 90% points. Its count includes its share of the bonds, so a formally empty shell has one too.", "What a shell has below the lowest energy that is counted, as in the 2s bands of N, O and F, is left out, so its count can be short.", "In our tests against measurement (in arXiv:1505.05245 and arXiv:2007.11150), r²SCAN put the d states of Zn and Cd 1.6 to 3.2 eV too high.", "Energies are from the valence-band top, and states are counted down to −12 eV, or −17 for Cs 5p and Zn 3d. A shell may have gaps between its marks, so its centre is a mean and needn't be a level. Weight in a distant band can pull a mark far out, and the centre too.", "The shares of the highest filled and the lowest empty state are means over any states that are degenerate with them. Those within 0.3 eV can differ, since a flatter band nearby can outweigh that state.", "The empty d shell of Cs isn't projected on, so the other atoms' shares take in part of that weight.", "These states are calculated without spin–orbit coupling, which would split Cs 5p.", "The remaining notes are on the crystal's structure and ground state.", "r²SCAN puts Cu's and Ag's filled d levels too high, so such a compound's gap is typically 0.6 to 1.1 eV too narrow, and can close."], "caution": "Some of these results are doubtful; see the notes after them.", "values": {"filled_shells": {"Cs 5p": {"electrons_per_atom": 6.0, "centre_eV": -7.78, "lower_mark_eV": -8.0, "upper_mark_eV": -7.1}, "Ag 4d": {"electrons_per_atom": 9.9, "centre_eV": -2.64, "lower_mark_eV": -3.7, "upper_mark_eV": -0.8}, "Zn 3d": {"electrons_per_atom": 9.9, "centre_eV": -5.95, "lower_mark_eV": -7.9, "upper_mark_eV": -4.0}, "C 2p": {"electrons_per_atom": 2.1, "centre_eV": -4.7, "lower_mark_eV": -6.0, "upper_mark_eV": -3.8}, "N 2p": {"electrons_per_atom": 3.9, "centre_eV": -4.26, "lower_mark_eV": -8.0, "upper_mark_eV": -1.0}, "S 3p": {"electrons_per_atom": 4.3, "centre_eV": -2.69, "lower_mark_eV": -6.5, "upper_mark_eV": -0.6}}, "shares_within_0.3_eV_of_the_valence_band_top_percent": {"S 3p": 58, "Ag 4d": 25, "N 2p": 15, "the rest": 2}, "shares_within_0.3_eV_of_the_conduction_band_bottom_percent": {"C 2p": 32, "N 2p": 23, "S 3p": 4, "the rest": 40}, "shares_of_the_highest_filled_state_percent": {"S 3p": 58, "Ag 4d": 25, "N 2p": 14, "the rest": 2}, "shares_of_the_lowest_empty_state_percent": {"C 2p": 39, "N 2p": 28, "S 3p": 6, "the rest": 26}}, "structure": {"cell": {"a": 10.896, "b": 5.961, "c": 13.302}, "sites": [["Cs", "4b", 0.2305, 0.0171, 0], ["Ag", "2a", 0, 0.4667, 0.3202], ["Zn", "2a", 0, 0.9846, 0.7366], ["C", "2a", 0, 0.0068, 0.2188], ["C", "2a", 0, 0.3475, 0.9033], ["C", "2a", 0, 0.344, 0.5723], ["C", "4b", 0.2096, 0.6366, 0.742], ["N", "2a", 0, 0.1687, 0.6131], ["N", "2a", 0, 0.1905, 0.8493], ["N", "2a", 0, 0.9846, 0.1313], ["N", "4b", 0.1473, 0.7975, 0.7403], ["S", "2a", 0, 0.0349, 0.3417], ["S", "2a", 0, 0.5478, 0.9841], ["S", "2a", 0, 0.58, 0.5123], ["S", "4b", 0.2056, 0.5869, 0.2414]], "relaxed_in": "r²SCAN", "starting_structure": "a measured one from the Crystallography Open Database"}, "ground_state": {"method": "r²SCAN", "program": "our DFT code", "energy_above_hull_meV_per_atom": 169, "magnetic_order": "none"}, "notes_on_the_results": {"notes": ["The highest energy at which Cs 5p holds most of the states is −7.60 eV, and the next band begins 0.70 eV above that.", "The rest of the states lies in shells that aren't named, such as most elements' outer s, or in no orbital, as between the atoms. At the conduction-band bottom it is so large that the named shells are a poor description. Most metals' empty p shells aren't projected on, so their neighbours' counts and shares take in part of that weight."]}, "run_times": {"this_property": ["Our DFT code, r²SCAN single point with density of states (38 atoms, 45 k-points, 250-point k-mesh for the density of states): 3.2 min on 16 vCPUs (AMD EPYC)."]}}